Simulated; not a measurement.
{"material": "amorphous SiO₂/largely crystalline HfO₂ with an oxide layer of Ge", "family": "dipole layers between amorphous silica and largely crystalline hafnia", "design": {"dopant": "Ge", "codopant": null, "share": 50}, "added_cations_1e14_per_cm2": {"Ge": 7.26}, "method": "Learned potentials made this structure. NEP89 quenched the two films, and PET-MAD relaxed them, and then, with every mass set to 25 u, melted the middle of the stack at 5000 K, held it at 3200 K for 4.5 ps, cooled it to 1400 K in 9 ps and then to 100 K, and relaxed it. r²SCAN at 500 eV (PAW, Γ point, dipole correction) then relaxed it for up to 12 steps, towards 0.12 eV/Å. Atoms tagged 0 stayed where the potentials put them, and those tagged 2 moved as one body. The undoped stacks' and crystalline oxides' values were calculated beforehand in the DFT code, with the same PAW files. A threshold shift is the vacuum step of a blank, which is the same stack with a layer of HfO₂, less this stack's.", "check_against_measurements": "This method missed its check: for six elements, differences between mean shifts were 0.32 V off, where 0.25 was allowed and predicting no change gives 0.44. That supports a large change's direction, and not its size. The other quantities are unchecked. No measured shift was compared for Ge.", "limits": "There is no silicon channel, gate metal or fixed charge, and the layer was put at the interface by hand. The potentials have no explicit long-range electrostatics. PET-MAD's energies favour large dipoles more than r²SCAN's do, so it probably exaggerates differences between layers. The slab's free faces can set its gap. The melt's height is fixed by an assumed volume for each oxide, which the added thickness mostly repeats.", "note": "This is one small glass. Its step scatters from glass to glass by 0.6 to 1.2 V, depending on the layer, so only the mean of many is a prediction. A state's shares are as the DFT code divides it among the atoms, and another division would give other shares.", "zero_of_the_shifts": "The blank only adds HfO₂ to HfO₂, which should shift nothing, yet its vacuum step lies 0.26 ± 0.05 V from that of the stack with no layer, for an unknown cause. So the zero of these shifts is unsure by about that much, and those from the blank were mostly more negative than the measured ones.", "threshold_shift_of_all_cells_V": {"mean": 0.011, "standard_error": 0.078, "cells": 122, "mean_from_the_stack_with_no_layer": 0.277}, "r2SCAN": {"vacuum_step_hafnia_less_silica_eV": -1.953, "slab_gap_eV": 3.512, "highest_filled_state_shares": {"O": 0.94, "Si": 0.0, "Hf": 0.06, "Ge": 0.0}, "lowest_empty_state_shares": {"O": 0.57, "Si": 0.01, "Hf": 0.1, "Ge": 0.33}, "threshold_shift_V": 0.658, "largest_force_left_eV_per_angstrom": 0.105, "dopants": {"Ge": {"effective_coordination_number": 4.01, "oxygen_bond_angstrom": 1.763, "share_of_its_oxygens_on_Si": 0.23, "share_of_its_oxygens_on_Hf": 0.58}}, "Si_O_Si_bridges": 45, "oxygens_on_one_Si": 6, "O_O_bonds": 0}, "structure_from_the_learned_potentials": {"cell_angstrom": [10.5, 10.5, 29.0], "elements": "O O Si O O O O Si O O O Si O O O Si O Si Si O O O O O O O Si O Si Si O O O Si O O Si O Si O Si O O O O Si O O Si O Si O O O O Si O O Si O O Si Si O O Si Si O Si Si O O O O Hf O O O O O O O O O Hf Hf O Hf Hf O O Hf O Hf O O O Hf O Hf Hf O O O O O O Hf Hf O O O Hf Hf O O Hf O Hf O O Hf O O O Hf O O O O Hf Hf O Hf O O O Hf O O O O Hf Hf O Ge O O O Ge Ge O O O O Ge O Ge O Ge O O O Ge O O Ge O", "tags": "100010011000011001001011001001101010111110011001111100111000010011110011221211122212221211122112112121212221221112121211222212211112221121112121111111111111111111111111", "positions_angstrom": [[6.464, 9.042, 9.835], [10.329, 9.98, 5.392], [3.38, 1.358, 6.096], [6.757, 5.049, 8.289], [0.577, 9.288, 10.024], [6.169, 8.656, 5.592], [4.841, 9.188, 7.775], [3.777, 8.944, 11.682], [5.5, 5.432, 12.658], [3.032, 5.545, 5.167], [8.821, 7.913, 5.468], [7.364, 7.682, 6.136], [7.902, 3.769, 6.32], [8.631, 7.473, 10.139], [3.116, 2.176, 10.308], [0.332, 0.782, 6.211], [10.494, 8.426, 7.501], [4.188, 2.076, 9.087], [10.331, 9.633, 8.59], [9.469, 2.91, 8.317], [9.052, 4.903, 9.936], [4.723, 3.605, 8.917], [5.0, 5.88, 10.094], [5.291, 0.896, 9.385], [10.488, 4.592, 6.612], [1.016, 7.548, 5.202], [10.087, 3.741, 9.554], [3.54, 8.05, 5.83], [9.413, 3.357, 6.756], [4.357, 5.822, 11.593], [1.136, 5.063, 17.934], [0.295, 0.471, 7.814], [10.368, 2.704, 10.728], [10.304, 8.426, 5.87], [3.918, 7.343, 11.883], [1.853, 0.997, 5.775], [0.757, 9.467, 11.654], [5.832, 4.1, 16.494], [3.22, 2.872, 11.782], [7.916, 5.886, 12.083], [0.278, 2.03, 12.126], [9.912, 2.078, 5.888], [6.963, 6.157, 5.832], [6.616, 3.956, 10.803], [0.934, 4.536, 9.088], [3.625, 4.202, 5.934], [1.872, 6.428, 7.333], [2.304, 9.425, 12.103], [7.817, 8.485, 9.168], [3.882, 9.286, 10.113], [5.826, 4.606, 9.524], [0.192, 0.43, 12.014], [3.558, 1.579, 7.702], [3.666, 2.724, 5.244], [3.344, 4.514, 11.686], [5.142, 9.768, 9.247], [4.532, 2.208, 12.501], [4.324, 0.111, 5.628], [2.386, 6.914, 5.849], [5.187, 4.408, 6.301], [7.48, 7.823, 7.735], [0.368, 6.826, 13.145], [4.714, 9.126, 6.173], [2.556, 3.998, 7.157], [0.069, 8.388, 12.696], [9.029, 6.139, 10.96], [6.86, 4.683, 12.272], [1.778, 2.57, 12.518], [6.7, 4.818, 6.678], [1.29, 4.928, 7.569], [10.442, 6.09, 11.754], [8.759, 9.78, 8.933], [6.281, 5.87, 23.768], [1.031, 8.624, 22.008], [2.359, 3.476, 18.632], [1.023, 5.896, 21.816], [1.158, 9.725, 18.077], [2.705, 7.24, 19.214], [9.732, 6.75, 16.98], [4.535, 8.626, 21.996], [4.534, 0.651, 21.811], [6.282, 0.62, 23.764], [6.31, 4.762, 20.155], [2.779, 5.872, 23.762], [9.784, 9.744, 22.305], [8.03, 1.907, 23.401], [2.519, 4.808, 20.224], [8.03, 7.156, 23.398], [1.251, 0.581, 19.72], [2.933, 1.884, 19.698], [9.755, 4.856, 20.211], [4.531, 1.909, 23.395], [4.53, 3.375, 22.006], [4.64, 0.588, 19.606], [6.111, 2.061, 20.024], [9.781, 8.309, 23.833], [1.912, 6.811, 16.175], [7.812, 0.964, 19.768], [6.279, 8.311, 23.82], [4.428, 6.038, 19.683], [4.531, 7.161, 23.39], [7.778, 7.999, 18.024], [6.279, 3.061, 23.829], [5.206, 1.67, 17.806], [1.027, 3.372, 22.005], [9.778, 5.867, 23.768], [8.037, 8.621, 22.008], [9.518, 9.034, 18.203], [9.776, 4.491, 22.298], [9.778, 3.059, 23.826], [5.989, 7.248, 19.895], [6.389, 10.054, 20.085], [7.751, 6.429, 19.817], [2.778, 4.492, 22.298], [8.108, 2.706, 18.575], [2.784, 8.311, 23.819], [3.121, 8.181, 17.531], [9.784, 0.619, 23.777], [9.365, 2.26, 17.081], [9.78, 7.472, 19.629], [2.778, 3.06, 23.825], [2.784, 9.744, 22.294], [8.037, 0.645, 21.82], [4.532, 5.896, 21.813], [9.814, 10.209, 20.102], [1.029, 1.908, 23.397], [2.786, 0.62, 23.762], [2.875, 2.521, 16.904], [2.868, 9.95, 20.213], [8.638, 0.323, 17.989], [6.191, 3.492, 18.454], [6.281, 4.492, 22.3], [8.028, 3.368, 22.005], [1.028, 7.158, 23.397], [2.602, 9.681, 15.915], [7.554, 5.37, 18.083], [8.028, 5.895, 21.816], [0.724, 6.042, 19.738], [5.449, 0.543, 14.905], [0.598, 1.418, 15.843], [1.026, 0.649, 21.816], [0.587, 2.14, 18.555], [6.288, 9.744, 22.294], [4.163, 0.814, 16.308], [1.989, 6.581, 13.316], [5.396, 5.713, 16.15], [4.267, 4.342, 18.567], [7.297, 3.737, 13.483], [4.887, 9.791, 12.506], [8.088, 2.221, 13.84], [0.275, 5.509, 16.226], [1.724, 4.366, 15.164], [8.2, 1.886, 15.526], [10.276, 6.185, 14.515], [7.144, 1.082, 12.87], [1.964, 2.586, 15.381], [10.015, 9.311, 16.171], [2.593, 5.954, 14.791], [6.855, 6.597, 15.613], [0.97, 10.182, 16.254], [9.85, 4.014, 16.324], [4.217, 9.826, 17.867], [9.75, 2.46, 13.292], [5.42, 0.82, 13.175], [4.603, 6.794, 17.382], [3.078, 1.552, 14.635], [7.984, 6.63, 16.92], [4.284, 5.837, 14.808]]}, "structure_after_r2SCAN": {"cell_angstrom": [10.5, 10.5, 29.0], "elements": "O O Si O O O O Si O O O Si O O O Si O Si Si O O O O O O O Si O Si Si O O O Si O O Si O Si O Si O O O O Si O O Si O Si O O O O Si O O Si O O Si Si O O Si Si O Si Si O O O O Hf O O O O O O O O O Hf Hf O Hf Hf O O Hf O Hf O O O Hf O Hf Hf O O O O O O Hf Hf O O O Hf Hf O O Hf O Hf O O Hf O O O Hf O O O O Hf Hf O Hf O O O Hf O O O O Hf Hf O Ge O O O Ge Ge O O O O Ge O Ge O Ge O O O Ge O O Ge O", "tags": "100010011000011001001011001001101010111110011001111100111000010011110011221211122212221211122112112121212221221112121211222212211112221121112121111111111111111111111111", "positions_angstrom": [[6.448, 9.101, 9.819], [10.329, 9.98, 5.392], [3.38, 1.358, 6.096], [6.757, 5.049, 8.289], [0.609, 9.261, 9.964], [6.169, 8.656, 5.592], [4.841, 9.188, 7.775], [3.677, 8.985, 11.722], [5.305, 5.392, 12.709], [3.032, 5.545, 5.167], [8.821, 7.913, 5.468], [7.364, 7.682, 6.136], [7.902, 3.769, 6.32], [8.649, 7.628, 10.107], [3.036, 2.228, 10.278], [0.332, 0.782, 6.211], [10.494, 8.426, 7.501], [4.147, 2.097, 9.096], [10.331, 9.633, 8.59], [9.469, 2.91, 8.317], [8.99, 5.072, 9.832], [4.723, 3.605, 8.917], [4.935, 5.898, 10.115], [5.238, 0.915, 9.417], [10.488, 4.592, 6.612], [1.016, 7.548, 5.202], [9.988, 3.848, 9.535], [3.54, 8.05, 5.83], [9.413, 3.357, 6.756], [4.22, 5.848, 11.593], [0.56, 5.998, 18.012], [0.295, 0.471, 7.814], [10.075, 2.955, 10.843], [10.304, 8.426, 5.87], [3.784, 7.372, 11.903], [1.853, 0.997, 5.775], [0.674, 9.591, 11.559], [5.319, 4.93, 16.573], [3.048, 2.941, 11.754], [7.592, 6.096, 11.871], [0.101, 2.123, 12.1], [9.912, 2.078, 5.888], [6.963, 6.157, 5.832], [6.531, 3.976, 10.802], [0.895, 4.552, 9.089], [3.625, 4.202, 5.934], [1.872, 6.428, 7.333], [2.19, 9.485, 12.1], [7.796, 8.574, 9.127], [3.868, 9.314, 10.158], [5.783, 4.643, 9.513], [0.115, 0.573, 11.725], [3.558, 1.579, 7.702], [3.666, 2.724, 5.244], [3.17, 4.58, 11.631], [5.103, 9.791, 9.252], [4.313, 2.257, 12.532], [4.324, 0.111, 5.628], [2.386, 6.914, 5.849], [5.187, 4.408, 6.301], [7.48, 7.823, 7.735], [0.034, 7.145, 13.136], [4.714, 9.126, 6.173], [2.556, 3.998, 7.157], [-0.202, 8.647, 12.56], [8.858, 6.257, 10.904], [6.714, 4.793, 12.218], [1.599, 2.644, 12.439], [6.7, 4.818, 6.678], [1.29, 4.928, 7.569], [10.136, 6.195, 11.891], [8.752, 9.852, 8.877], [5.616, 6.934, 23.862], [0.366, 9.688, 22.102], [1.811, 4.444, 18.735], [0.358, 6.96, 21.911], [0.485, 10.81, 18.195], [2.196, 8.188, 19.142], [9.252, 7.599, 16.989], [3.87, 9.69, 22.09], [3.868, 1.715, 21.905], [5.616, 1.684, 23.858], [5.682, 5.782, 20.239], [2.114, 6.936, 23.856], [9.119, 10.808, 22.4], [7.364, 2.971, 23.495], [1.895, 5.834, 20.308], [7.365, 8.22, 23.492], [0.605, 1.61, 19.826], [2.29, 2.919, 19.895], [9.102, 5.902, 20.283], [3.866, 2.973, 23.489], [3.865, 4.439, 22.1], [3.984, 1.579, 19.698], [5.46, 3.08, 20.136], [9.116, 9.373, 23.927], [1.559, 7.679, 16.164], [7.144, 1.934, 19.848], [5.614, 9.375, 23.914], [3.855, 7.006, 19.784], [3.866, 8.225, 23.484], [7.248, 8.888, 18.035], [5.614, 4.125, 23.924], [4.78, 2.534, 17.889], [0.362, 4.436, 22.099], [9.113, 6.931, 23.862], [7.372, 9.685, 22.102], [8.921, 10.041, 18.283], [9.111, 5.555, 22.392], [9.112, 4.123, 23.92], [5.384, 8.254, 19.944], [5.706, 11.059, 20.21], [7.147, 7.428, 19.869], [2.112, 5.556, 22.392], [7.508, 3.632, 18.639], [2.119, 9.374, 23.913], [2.723, 9.002, 17.452], [9.119, 1.682, 23.871], [8.82, 3.118, 17.189], [9.198, 8.481, 19.695], [2.113, 4.124, 23.919], [2.119, 10.807, 22.388], [7.371, 1.709, 21.914], [3.867, 6.96, 21.907], [9.153, 11.242, 20.208], [0.364, 2.971, 23.491], [2.12, 1.683, 23.856], [2.365, 3.209, 17.201], [2.209, 10.975, 20.31], [7.927, 1.227, 18.092], [5.625, 4.45, 18.552], [5.616, 5.556, 22.394], [7.362, 4.432, 22.1], [0.363, 8.222, 23.491], [2.067, 10.567, 16.012], [6.979, 6.31, 18.166], [7.363, 6.959, 21.91], [0.097, 7.026, 19.802], [4.921, 0.857, 15.021], [0.161, 2.31, 15.96], [0.361, 1.713, 21.91], [-0.039, 3.141, 18.636], [5.622, 10.808, 22.389], [3.791, 1.612, 16.4], [1.64, 6.9, 13.318], [4.996, 6.548, 16.134], [3.68, 5.311, 18.633], [7.385, 3.94, 13.373], [4.73, 9.841, 12.632], [7.926, 2.373, 13.883], [-0.248, 6.279, 16.309], [1.315, 5.135, 15.476], [7.883, 2.412, 15.602], [9.898, 6.8, 14.582], [6.901, 1.173, 13.1], [1.588, 3.377, 15.63], [9.472, 10.217, 16.273], [2.212, 6.654, 14.903], [6.468, 7.388, 15.598], [0.447, 11.074, 16.375], [9.246, 4.848, 16.419], [3.638, 10.739, 17.995], [9.609, 2.293, 13.366], [5.168, 0.914, 13.289], [4.219, 7.695, 17.316], [2.844, 2.588, 14.809], [7.515, 7.506, 16.965], [3.907, 6.57, 14.769]]}, "run_times": ["melt and quench of 2 cells with the learned potential PET-MAD, 64 runs (168 atoms): 2,081 to 5,471 s each on 4 vCPUs (AMD EPYC, Intel Xeon).", "r²SCAN relaxation, 127 runs (168 atoms): 105 to 749 s each on 16 vCPUs (AMD EPYC, Intel Xeon).", "HSE06 single point, 4 runs (168 atoms): 431 to 1,491 s each on 16 vCPUs (AMD EPYC, Intel Xeon)."]}